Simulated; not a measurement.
{"formula": "Cd8Te7Se", "space_group": "F-43m", "property": "a calculation that gave no result", "of": {"calculation": "a search for hops in a learned potential", "settings": {"ion": "Se", "by": "interstitial"}}, "method": {"name": "a search for hops in a learned potential, for the crystal as relaxed in r²SCAN+rVV10", "program": "UPET 0.3.1, and the DFT code"}, "notes": ["The remaining notes are on the crystal's structure and ground state.", "Without spin–orbit coupling, a narrow gap in r²SCAN+rVV10 of a compound of Sb, Te, Hg or Tl can be too wide as well as too narrow.", "With spin–orbit coupling a gap in r²SCAN+rVV10 is usually too narrow, so it needn't be nearer the real one than the gap without."], "caution": "Some of these results are doubtful; see the notes after them.", "structure": {"cell": {"a": 12.931}, "sites": [["Cd", "16e", 0.1254, 0.1254, 0.1254], ["Cd", "16e", 0.6201, 0.6201, 0.6201], ["Te", "4a", 0, 0, 0], ["Te", "24g", 0.5011, 0.25, 0.25], ["Se", "4b", 0.5, 0.5, 0.5]], "relaxed_in": "r²SCAN+rVV10", "starting_structure": "an ordered model of a disordered alloy, made by putting other elements into a structure from the Materials Project or the Crystallography Open Database and relaxing it with the learned potential PET-OMat"}, "ground_state": {"method": "r²SCAN+rVV10", "program": "dft", "energy_above_hull_meV_per_atom": 7, "magnetic_order": "none"}, "notes_on_the_results": {"notes": ["No barrier is given for interstitial Se, since the learned potential PET-MAD lets the extra Se bond to another, as a neutral atom would and an ion wouldn't, so it may have missed the ion's own hops. So DFT had no sound path to calculate. The search ran in the learned potential PET-MAD, in a supercell of 64 atoms that repeats every 12.9 Å, with the crystal's lattice held. The interstitial and its saddles were then relaxed again in a cell of 256 atoms (22.4 Å), whose energies are given. The potential has no notion of charge. The interstitial can rest in several forms. Form A is a pair of Se atoms 2.37 Å apart that share one Se site. Form B, which is 0.21 eV higher, is at (0.21, 0.34, 0.05), with 1 Te at 2.58 Å and 2 Cd at 2.61 to 2.69 Å (1 atom of Te has moved 1.3 Å). Form C, which is 0.21 eV higher, is at (0.28, 0.56, 0.15), with 1 Te at 2.57 Å and 2 Cd at 2.59 to 2.77 Å (1 atom of Te has moved 1.2 Å). Energies are counted from the interstitial's lowest form. The interstitial's lowest hops are one from form C to form C, of 1.69 Å along ⟨110⟩, with its saddle at 0.38 eV; one from form B to form B, of 2.49 Å along ⟨110⟩, at 0.38 eV; one from form B to form C, of 1.75 Å, at 0.41 eV; one from form A to form B, in which 2 atoms move together, by 2.21 and 1.27 Å, at 0.42 eV; one from form C to form C, of 2.39 Å along ⟨110⟩, at 0.42 eV. Of 17 candidate hops, 11 were followed to a saddle, and 2 of those proved to be several hops in a row. As the potential relaxes them, without DFT, the hops that it followed to a saddle cross the crystal in all three directions at 0.42 eV. That figure doesn't count as a value. Every barrier, place, length and energy here, but the perfect crystal's, comes from structures that the learned potential relaxed and DFT didn't. In the supercell the potential has 0.44 eV for the saddle that limits its own easiest path, and on the same structures, with no atom moved, a second potential, PET-OMat, has 0.41 eV.", "In hindsight, the atoms don't move in step in the hop whose moves are 2.21 and 1.27 Å, though they're said to move together. At the top of its path, at least one of them has under a third of the fastest one's pace, for the length of its move.", "The remaining notes are on the crystal's structure and ground state.", "The ground state's band edges weren't searched for again with spin–orbit coupling, so its gap with that may be too wide."]}, "run_times": {"this_calculation": ["The learned potential PET-MAD, relaxations and nudged elastic bands for an interstitial's hops (65 atoms, at least 11 paths, minima and saddles relaxed again with 257 atoms): 13 min on 16 vCPUs (AMD EPYC)."]}}